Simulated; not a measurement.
{"formula": "K3Ag2MnBr9", "space_group": "P-3m1", "property": "electric field gradients and quadrupole couplings", "method": {"name": "r²SCAN+U+rVV10 (U = 1.7 eV on Mn)", "program": "dft", "known_error": "In our tests on 74 crystals, none a known magnet or with a U, 83 quadrupole couplings lay typically 10% from the measured ones, but small ones can be far off, and in four salts with nearly degenerate d orbitals Fe's Mössbauer splittings were mostly 1.6 to 3 times too large."}, "notes": ["The gradients are for atoms at rest. Vzz is the tensor's principal value of largest size. A coupling is the size of eQVzz/h, for the isotope's tabulated quadrupole moment Q (Stone, IAEA, INDC(NDS)-0833, 2021). A site's number counts its element's sites in the structure's order.", "The gradients are those of the magnetic state, whose order, uneven filling of the orbitals or slight distortion can give a site a gradient or an asymmetry that the structure's symmetry forbids. Where it makes a site's atoms differ, the largest is given. An NQR line leaves out the hyperfine field of that order, which would split it.", "The remaining notes are on the crystal's structure and ground state.", "r²SCAN+U+rVV10 can choose the wrong magnetic order, or give one to a crystal that really has none."], "caution": "Some of these results are doubtful; see the notes after them.", "values": {"sites": {"K1": {"Vzz_1e21_V_per_m2": 0.11, "asymmetry": 0.0, "isotope": "39K", "quadrupole_coupling_size_MHz": 0.154, "highest_NQR_line_MHz": 0.077}, "K2": {"Vzz_1e21_V_per_m2": -0.01}, "Ag": {"Vzz_1e21_V_per_m2": null}, "Mn": {"Vzz_1e21_V_per_m2": null}, "Br1": {"Vzz_1e21_V_per_m2": 41.9, "asymmetry": 0.01, "Vzz_axis": "towards a neighbouring Ag", "isotope": "79Br", "quadrupole_coupling_size_MHz": 313, "highest_NQR_line_MHz": 156}, "Br2": {"Vzz_1e21_V_per_m2": 32.6, "asymmetry": 0.01, "Vzz_axis": "along its bonds to Ag and Mn", "isotope": "79Br", "quadrupole_coupling_size_MHz": 243, "highest_NQR_line_MHz": 122}}}, "structure": {"cell": {"a": 7.479, "c": 9.215}, "sites": [["K", "1a", 0, 0, 0], ["K", "2d", "1/3", "2/3", 0.33], ["Ag", "2d", "1/3", "2/3", 0.8331], ["Mn", "1b", 0, 0, 0.5], ["Br", "3e", 0.5, 0, 0], ["Br", "6i", 0.1637, 0.8363, 0.6619]], "relaxed_in": "r²SCAN+U+rVV10 (U = 1.7 eV on Mn)", "starting_structure": "a calculated one from the Alexandria database"}, "ground_state": {"method": "r²SCAN+U+rVV10", "program": "dft", "energy_above_hull_meV_per_atom": 40, "magnetic_order": "antiferromagnetic"}, "notes_on_the_results": {"notes": ["In 10²¹ V/m², Vzz comes out as −0.28 (asymmetry 0.00) at Ag and +0.02 (asymmetry 0.00) at Mn. That isn't given as a value, since it changes much with the k-points.", "By Löwdin's projections, Br1's p orbital along the axis of Vzz holds 1.62 electrons, and the two across it 1.96 each on average; Br2's p orbital along the axis of Vzz holds 1.69 electrons, and the two across it 1.95 each on average. These counts move charge from anions to cations, so they compare only between sites with like neighbours, and to about 0.03 electron. In our tests such counts followed large changes of a gradient, but not always those of about 10%.", "At K1 and K2, a coarser mesh of k-points may change the gradient by up to a quarter, or by 0.04 × 10²¹ V/m² where it is small.", "At K2 the asymmetry comes out as 0.00, and 39K's coupling and highest NQR line as 0.019 and 0.01 MHz. Only Vzz is given as a value, and it shows only that the gradient is near zero, since in a metal so small a one may be mostly the k-mesh's noise.", "The remaining notes are on the crystal's structure and ground state.", "The electrons with a U may settle in several states, and this is the lowest that a search found in this cell.", "The ground state's Fermi level lies about 0.6 eV below a gap of about 2.2 eV, with 4 holes between them for every 30 atoms.", "The crystal comes out as a metal with its U, which suits insulators: a U favours moments, and an order of charges or orbitals that would open a gap can be missed."]}, "run_times": {"this_property": ["r²SCAN+U+rVV10 single point with electric field gradients, 2 runs (30 atoms, spin-polarised): 63 s (72 k-points) and 79 s (144 k-points) on 16 vCPUs (Intel Xeon).", "r²SCAN+U+rVV10 single point (30 atoms, 144 k-points, spin-polarised): 1.8 min on 16 vCPUs (Intel Xeon).", "Together these used 67 vCPU-minutes."]}}